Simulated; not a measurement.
{"formula": "Pd2InSn", "space_group": "Pmmn", "property": "plasma frequency and Fermi velocity", "method": {"name": "r²SCAN", "program": "The DFT code and BoltzTraP2 26.3.1", "known_error": "In our tests on 28 metals, its plasma frequencies missed the measured ones by 13% in the median and were mostly too high, most of all in the magnets Fe and FeSn, at 1.7 and 2.6 times the measured."}, "notes": ["BoltzTraP2 interpolated the bands from 7199 irreducible k-points. The sums over the Fermi surface are at 300 K, without spin–orbit coupling. The plasma frequency is Drude's, unscreened. All electrons are taken to have one mean free path λ, which isn't calculated. Correlations that make electrons heavier are left out."], "structure": {"origin_choice": 2, "cell": {"a": 4.049, "b": 5.583, "c": 7.136}, "sites": [["Pd", "4e", 0.25, 0.5002, 0.2443], ["In", "2a", 0.25, 0.25, 0.5783], ["Sn", "2b", 0.25, 0.75, 0.9173]], "relaxed_in": "r²SCAN", "starting_structure": "a calculated one from the Alexandria database"}, "values": {"plasma_frequency_eV": 6.8, "rms_fermi_velocity_1e5_m_per_s": 8.76, "resistivity_times_mean_free_path_1e-16_ohm_m2": 10.2, "lowest_plasma_frequency_eV": 5.13, "highest_plasma_frequency_eV": 7.87, "resistivity_times_mean_free_path_along_best_axis_1e-16_ohm_m2": 7.67, "resistivity_times_mean_free_path_along_worst_axis_1e-16_ohm_m2": 16.8}, "ground_state": {"method": "r²SCAN", "program": "dft", "energy_above_hull_meV_per_atom": 46, "magnetic_order": "none"}, "notes_on_the_results": {"notes": ["The plasma frequency is 7.87 eV along a, 7.09 along c and 5.13 along b, with a root mean square of 6.80. On their own k-mesh, these sums have 0.46 states per eV and atom at the Fermi level.", "The resistivity times λ is 7.67 × 10⁻¹⁶ Ω m² along a, 9.69 along c and 16.8 along b, with a harmonic mean of 10.2.", "The remaining notes are on the crystal's structure and ground state.", "The crystal's relaxation began in space group P2_1/m with 8 atoms in the primitive cell, and ended within 0.03 Å of the higher symmetry of space group Pmmn.", "Another structure of this formula, one from Alexandria in space group P2_1/c, lies 22 meV per atom below the crystal."]}, "run_times": {"this_property": ["r²SCAN single point with band energies, 15 runs (8 atoms, 280 k-points): from 8 s (bands at 320 k-points) to 51 s (bands at 1,200 k-points) on 16 vCPUs, summing to 5.8 min.", "BoltzTraP2, band interpolation and Boltzmann transport, 4 runs (8 atoms, 8 bands): from 11 s (138 irreducible k-points) to 36 s (2,550 irreducible k-points) on 4 vCPUs (Intel Xeon), summing to 75 s.", "BoltzTraP2, band interpolation and Boltzmann transport (8 atoms, 8 bands, 7,199 irreducible k-points): 2.1 min on 32 vCPUs (AMD EPYC).", "Together these used 2.8 vCPU-hours."]}}